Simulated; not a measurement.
{"material": "amorphous SiO₂/largely crystalline HfO₂ with an oxide layer of 75% La and 25% Nb", "family": "dipole layers between amorphous silica and largely crystalline hafnia", "design": {"dopant": "Nb", "codopant": "La", "share": 75}, "added_cations_1e14_per_cm2": {"La": 5.44, "Nb": 1.81}, "method": "Learned potentials made this structure. NEP89 quenched the two films, and PET-MAD relaxed them, and then, with every mass set to 25 u, melted the middle of the stack at 5000 K, held it at 3200 K for 4.5 ps, cooled it to 1400 K in 9 ps and then to 100 K, and relaxed it. r²SCAN at 500 eV (PAW, Γ point, dipole correction) then relaxed it for up to 12 steps, towards 0.12 eV/Å. Atoms tagged 0 stayed where the potentials put them, and those tagged 2 moved as one body. The undoped stacks' and crystalline oxides' values were calculated beforehand in the DFT code, with the same PAW files. A threshold shift is the vacuum step of a blank, which is the same stack with a layer of HfO₂, less this stack's.", "check_against_measurements": "This method missed its check: for six elements, differences between mean shifts were 0.32 V off, where 0.25 was allowed and predicting no change gives 0.44. That supports a large change's direction, and not its size. The other quantities are unchecked. No measured shift was compared for Nb.", "limits": "There is no silicon channel, gate metal or fixed charge, and the layer was put at the interface by hand. The potentials have no explicit long-range electrostatics. PET-MAD's energies favour large dipoles more than r²SCAN's do, so it probably exaggerates differences between layers. The slab's free faces can set its gap. The melt's height is fixed by an assumed volume for each oxide, which the added thickness mostly repeats.", "note": "This is one small glass. Its step scatters from glass to glass by 0.6 to 1.2 V, depending on the layer, so only the mean of many is a prediction. A state's shares are as the DFT code divides it among the atoms, and another division would give other shares.", "zero_of_the_shifts": "The blank only adds HfO₂ to HfO₂, which should shift nothing, yet its vacuum step lies 0.26 ± 0.05 V from that of the stack with no layer, for an unknown cause. So the zero of these shifts is unsure by about that much, and those from the blank were mostly more negative than the measured ones.", "threshold_shift_of_all_cells_V": {"mean": -0.548, "standard_error": 0.065, "cells": 128, "mean_from_the_stack_with_no_layer": -0.283}, "r2SCAN": {"vacuum_step_hafnia_less_silica_eV": -1.171, "slab_gap_eV": 3.48, "highest_filled_state_shares": {"Si": 0.02, "O": 0.94, "Hf": 0.0, "Nb": 0.0, "La": 0.04}, "lowest_empty_state_shares": {"Si": 0.0, "O": 0.32, "Hf": 0.07, "Nb": 0.6, "La": 0.0}, "threshold_shift_V": -0.624, "largest_force_left_eV_per_angstrom": 1.211, "dopants": {"La": {"effective_coordination_number": 5.38, "oxygen_bond_angstrom": 2.418, "share_of_its_oxygens_on_Si": 0.76, "share_of_its_oxygens_on_Hf": 0.14}, "Nb": {"effective_coordination_number": 4.97, "oxygen_bond_angstrom": 1.948, "share_of_its_oxygens_on_Si": 0.09, "share_of_its_oxygens_on_Hf": 0.73}}, "Si_O_Si_bridges": 39, "oxygens_on_one_Si": 18, "O_O_bonds": 0}, "structure_from_the_learned_potentials": {"cell_angstrom": [10.5, 10.5, 29.0], "elements": "Si O O Si O O Si O O O O O O O O O O O Si Si O Si O O O O Si Si O O Si O O Si Si O Si O Si Si O O O O Si Si O O O O O O O Si Si O O O Si Si Si O O Si O O O Si O O O Si O O O O Hf O O O O Hf O O O O Hf O O O O O O Hf O Hf O O Hf O O O O Hf Hf Hf Hf Hf O Hf Hf Hf Hf O Hf Hf Hf O Hf O O O O Hf O Hf O O O O O O O O O O Hf O O Hf O Hf O O Nb O O O La O O O O O O La La La La O O O O O Nb La", "tags": "0010011010001101100100001001101110110010011110000110110111001001011101011112112111121122221212222122122211212111212211221112211122121222112221121111111111111111111111", "positions_angstrom": [[9.808, 4.388, 5.832], [6.827, 3.411, 7.626], [10.318, 7.824, 11.406], [0.954, 9.727, 6.279], [6.502, 7.398, 5.283], [3.318, 5.031, 10.658], [2.988, 4.516, 9.1], [2.878, 5.903, 8.188], [8.581, 7.652, 9.592], [0.759, 0.532, 5.294], [5.803, 4.938, 5.835], [9.678, 7.114, 7.287], [5.808, 8.206, 13.368], [4.573, 8.617, 18.611], [9.866, 4.404, 7.447], [3.234, 8.465, 9.088], [2.846, 2.402, 11.235], [4.779, 7.23, 7.12], [6.358, 0.833, 6.267], [1.283, 6.867, 17.15], [8.28, 4.0, 5.438], [10.03, 7.358, 5.724], [0.396, 3.266, 5.339], [7.738, 0.859, 7.166], [6.623, 4.206, 10.06], [0.888, 8.255, 5.598], [6.811, 3.658, 6.029], [5.518, 6.708, 13.834], [2.637, 10.056, 11.073], [4.859, 0.7, 6.983], [10.427, 4.383, 8.97], [3.63, 7.715, 11.519], [7.255, 0.375, 11.684], [3.263, 0.778, 7.418], [5.857, 3.245, 8.956], [5.046, 5.747, 12.462], [3.914, 7.117, 8.464], [10.159, 9.804, 7.301], [5.826, 0.739, 11.021], [6.037, 6.415, 6.478], [4.265, 3.652, 8.445], [7.934, 1.167, 14.984], [5.856, 1.797, 9.72], [1.489, 3.858, 9.01], [4.301, 6.278, 11.117], [0.844, 1.93, 6.144], [7.196, 6.24, 7.637], [6.655, 10.052, 5.286], [10.175, 5.834, 5.157], [8.327, 9.227, 14.299], [9.316, 3.605, 9.928], [2.39, 1.992, 6.707], [10.47, 5.867, 9.656], [2.379, 1.126, 10.475], [7.415, 8.677, 5.68], [9.42, 5.35, 14.427], [8.029, 3.258, 12.19], [3.092, 0.94, 8.998], [9.21, 0.554, 7.813], [8.287, 7.394, 8.055], [9.152, 0.041, 14.917], [6.299, 2.237, 5.423], [8.869, 8.301, 5.036], [3.796, 9.04, 10.58], [10.222, 1.77, 7.344], [8.43, 5.705, 11.33], [6.775, 5.991, 14.571], [8.041, 4.184, 10.891], [7.6, 8.695, 7.323], [9.11, 0.192, 9.362], [2.43, 9.941, 6.947], [9.469, 6.722, 10.65], [0.969, 3.175, 18.417], [6.191, 2.848, 20.111], [2.739, 2.88, 20.031], [6.259, 9.084, 23.953], [6.267, 4.365, 18.697], [3.053, 9.084, 16.69], [2.761, 9.087, 23.954], [9.633, 2.78, 19.992], [8.007, 0.311, 18.302], [9.766, 9.672, 18.392], [9.73, 9.967, 16.331], [4.506, 6.682, 21.95], [4.476, 3.474, 18.27], [5.215, 6.153, 18.061], [4.504, 2.684, 23.526], [9.757, 6.646, 23.911], [1.008, 9.406, 22.141], [2.757, 3.832, 23.964], [6.218, 5.539, 20.33], [6.255, 1.391, 23.897], [2.073, 4.365, 16.386], [2.758, 0.021, 22.421], [1.0, 1.436, 21.941], [6.26, 0.022, 22.424], [4.503, 1.431, 21.941], [1.339, 3.713, 13.811], [9.759, 0.026, 22.427], [9.759, 9.089, 23.959], [9.759, 5.522, 20.303], [4.508, 9.404, 22.135], [8.008, 1.435, 21.945], [4.509, 7.938, 23.531], [0.998, 1.719, 19.856], [7.898, 1.665, 19.808], [1.005, 2.684, 23.531], [2.626, 4.327, 18.368], [6.252, 3.832, 23.954], [0.962, 7.007, 19.925], [8.154, 6.92, 19.79], [9.611, 4.125, 18.456], [8.01, 7.938, 23.532], [9.816, 8.144, 20.008], [6.256, 5.272, 22.43], [2.756, 5.273, 22.437], [4.559, 7.016, 19.849], [2.612, 8.221, 19.883], [1.008, 7.94, 23.536], [9.756, 1.393, 23.902], [5.523, 2.975, 14.426], [6.453, 8.036, 20.006], [4.157, 0.578, 18.217], [9.758, 5.276, 22.438], [8.011, 6.684, 21.949], [4.455, 7.58, 16.647], [9.761, 0.295, 20.212], [6.203, 0.277, 20.174], [8.008, 4.158, 22.144], [8.012, 9.407, 22.139], [2.81, 5.626, 20.11], [2.758, 6.645, 23.907], [4.282, 6.663, 14.888], [2.754, 1.39, 23.892], [1.007, 4.159, 22.149], [6.261, 6.642, 23.902], [6.502, 9.411, 18.466], [1.123, 0.272, 18.369], [4.503, 4.155, 22.139], [8.006, 2.686, 23.531], [9.755, 3.835, 23.963], [4.42, 1.792, 19.83], [2.826, 6.537, 17.487], [1.004, 6.687, 21.953], [2.821, 9.732, 18.456], [4.944, 1.177, 12.3], [8.038, 5.572, 18.259], [2.775, 0.349, 20.325], [9.36, 1.302, 11.777], [0.632, 5.762, 18.237], [10.135, 0.588, 13.75], [9.808, 3.72, 16.393], [0.632, 6.675, 15.715], [0.781, 0.962, 10.364], [8.201, 8.253, 18.095], [3.783, 3.269, 13.155], [6.182, 10.336, 14.047], [0.48, 9.234, 9.766], [8.567, 7.305, 15.472], [4.974, 6.661, 9.664], [0.843, 8.211, 17.963], [6.052, 8.849, 16.478], [7.802, 3.076, 18.205], [5.189, 9.804, 10.421], [0.56, 4.58, 15.208], [7.647, 3.592, 14.656]]}, "structure_after_r2SCAN": {"cell_angstrom": [10.5, 10.5, 29.0], "elements": "Si O O Si O O Si O O O O O O O O O O O Si Si O Si O O O O Si Si O O Si O O Si Si O Si O Si Si O O O O Si Si O O O O O O O Si Si O O O Si Si Si O O Si O O O Si O O O Si O O O O Hf O O O O Hf O O O O Hf O O O O O O Hf O Hf O O Hf O O O O Hf Hf Hf Hf Hf O Hf Hf Hf Hf O Hf Hf Hf O Hf O O O O Hf O Hf O O O O O O O O O O Hf O O Hf O Hf O O Nb O O O La O O O O O O La La La La O O O O O Nb La", "tags": "0010011010001101100100001001101110110010011110000110110111001001011101011112112111121122221212222122122211212111212211221112211122121222112221121111111111111111111111", "positions_angstrom": [[9.808, 4.388, 5.832], [6.827, 3.411, 7.626], [10.15, 7.602, 11.68], [0.954, 9.727, 6.279], [6.502, 7.398, 5.283], [3.242, 5.081, 10.61], [2.966, 4.522, 9.076], [2.878, 5.903, 8.188], [8.637, 7.7, 9.584], [0.759, 0.532, 5.294], [5.803, 4.938, 5.835], [9.678, 7.114, 7.287], [6.698, 7.621, 13.221], [4.68, 8.869, 17.874], [9.866, 4.404, 7.447], [3.193, 8.422, 9.105], [3.165, 2.378, 11.22], [4.779, 7.23, 7.12], [6.358, 0.833, 6.267], [1.301, 7.005, 16.25], [8.28, 4.0, 5.438], [10.03, 7.358, 5.724], [0.396, 3.266, 5.339], [7.738, 0.859, 7.166], [6.462, 4.216, 9.984], [0.888, 8.255, 5.598], [6.811, 3.658, 6.029], [5.78, 6.363, 13.548], [2.742, 10.078, 11.05], [4.859, 0.7, 6.983], [10.398, 4.392, 8.969], [3.807, 7.702, 11.524], [7.41, 0.306, 11.375], [3.263, 0.778, 7.418], [5.808, 3.21, 8.893], [5.217, 5.525, 12.209], [3.914, 7.117, 8.464], [10.159, 9.804, 7.301], [5.95, 0.594, 10.771], [6.037, 6.415, 6.478], [4.265, 3.652, 8.445], [8.729, 1.216, 13.803], [5.909, 1.726, 9.569], [1.46, 3.861, 9.017], [4.341, 6.215, 11.036], [0.844, 1.93, 6.144], [7.196, 6.24, 7.637], [6.655, 10.052, 5.286], [10.175, 5.834, 5.157], [8.698, 9.169, 13.857], [9.195, 3.648, 9.878], [2.39, 1.992, 6.707], [10.417, 5.841, 9.709], [2.528, 1.164, 10.445], [7.415, 8.677, 5.68], [9.473, 5.088, 13.687], [7.787, 3.26, 12.053], [3.236, 0.959, 8.992], [9.21, 0.554, 7.813], [8.287, 7.394, 8.055], [9.747, -0.118, 14.039], [6.299, 2.237, 5.423], [8.869, 8.301, 5.036], [3.848, 9.003, 10.523], [10.222, 1.77, 7.344], [8.182, 5.742, 11.201], [6.64, 5.364, 14.528], [7.855, 4.223, 10.795], [7.6, 8.695, 7.323], [9.157, 0.311, 9.389], [2.43, 9.941, 6.947], [9.373, 6.669, 10.668], [1.104, 3.428, 17.684], [6.349, 3.119, 19.276], [2.909, 3.13, 19.193], [6.387, 9.332, 23.122], [6.38, 4.647, 17.869], [3.103, 9.335, 15.928], [2.889, 9.335, 23.124], [9.73, 3.016, 19.217], [8.118, 0.58, 17.395], [9.896, 9.901, 17.52], [10.263, 10.362, 15.58], [4.634, 6.93, 21.119], [4.639, 3.697, 17.41], [5.255, 6.4, 17.295], [4.632, 2.932, 22.696], [9.886, 6.894, 23.081], [1.136, 9.654, 21.31], [2.886, 4.08, 23.133], [6.342, 5.794, 19.505], [6.383, 1.639, 23.066], [2.356, 4.33, 15.486], [2.886, 0.269, 21.59], [1.128, 1.684, 21.111], [6.388, 0.27, 21.594], [4.632, 1.679, 21.11], [1.116, 3.239, 13.202], [9.887, 0.274, 21.596], [9.887, 9.337, 23.128], [9.884, 5.76, 19.472], [4.637, 9.652, 21.305], [8.136, 1.683, 21.114], [4.638, 8.186, 22.7], [1.143, 1.953, 19.053], [8.027, 1.888, 18.965], [1.133, 2.932, 22.701], [2.773, 4.542, 17.493], [6.381, 4.081, 23.123], [1.085, 7.219, 19.062], [8.288, 7.201, 18.962], [9.74, 4.367, 17.74], [8.139, 8.186, 22.701], [9.96, 8.376, 19.194], [6.384, 5.52, 21.6], [2.884, 5.521, 21.606], [4.673, 7.258, 19.07], [2.662, 8.493, 19.033], [1.136, 8.188, 22.706], [9.884, 1.641, 23.071], [5.812, 2.09, 14.335], [6.587, 8.288, 19.212], [4.334, 0.824, 17.408], [9.886, 5.524, 21.607], [8.139, 6.932, 21.118], [4.489, 7.856, 15.936], [9.858, 0.538, 19.355], [6.356, 0.535, 19.355], [8.137, 4.406, 21.313], [8.14, 9.655, 21.308], [2.934, 5.885, 19.268], [2.886, 6.893, 23.077], [4.4, 6.83, 14.281], [2.882, 1.639, 23.061], [1.135, 4.407, 21.318], [6.389, 6.89, 23.071], [6.615, 9.672, 17.689], [1.278, 0.489, 17.615], [4.631, 4.403, 21.308], [8.134, 2.934, 22.7], [9.883, 4.083, 23.133], [4.578, 2.064, 19.003], [2.853, 6.723, 16.61], [1.132, 6.935, 21.123], [2.966, 10.011, 17.691], [5.076, 0.908, 12.097], [8.172, 5.832, 17.428], [2.936, 0.618, 19.514], [9.449, 1.63, 11.535], [0.737, 5.902, 17.379], [10.665, -0.008, 12.713], [9.999, 3.713, 15.765], [0.716, 6.643, 14.82], [0.943, 1.166, 10.279], [8.308, 8.531, 17.292], [3.935, 2.788, 13.295], [6.591, 10.321, 13.672], [0.319, 9.367, 10.385], [8.561, 7.051, 14.558], [5.003, 6.624, 9.601], [0.837, 8.33, 17.06], [6.076, 9.149, 15.749], [7.903, 3.328, 17.326], [5.271, 9.678, 10.21], [0.64, 4.464, 14.45], [7.838, 3.285, 14.552]]}, "run_times": ["melt and quench of 2 cells with the learned potential PET-MAD, 64 runs (166 atoms): 2,450 to 6,468 s each on 4 vCPUs (AMD EPYC, Intel Xeon).", "r²SCAN relaxation, 128 runs (166 atoms): 124 to 1,191 s each on 16 vCPUs (AMD EPYC, Intel Xeon).", "HSE06 single point, 4 runs (166 atoms): 526 to 824 s each on 16 vCPUs (AMD EPYC, Intel Xeon)."]}